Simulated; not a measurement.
{"formula": "C15H13ClN2O2S", "space_group": "P-1", "property": "point defect", "of": {"defect": "C vacancy", "site": ["C", "2i", 0.2447, 0.9888, 0.4296]}, "method": {"name": "HSE06 supercell at one k-point, with the atoms held where r²SCAN+rVV10 left them after a search in PBEsol, and corrected for its size", "program": "VASP 6.6.1, with our DFT code for the band gap and the permittivities, and pydefect 0.10.1 for the correction"}, "notes": ["VASP then ran HSE06 on one of the defect's structures and on the perfect cell, with the atoms held. Those are the states that were stable in r²SCAN or might become so, and the hybrid hasn't tested any other charge. The valence-band top is the perfect cell's highest level, moved by r²SCAN's step from its k-point to the true top, and the gap of 3.1 eV is HSE06's by our DFT code.", "Only the nearest neighbours are listed, so longer bonds may be left out.", "The remaining notes are on the crystal's structure and ground state.", "In a crystal of molecules, the gap in r²SCAN+rVV10 was typically 35 to 45% narrower than by G₀W₀ in our tests."], "caution": "Some of these results are doubtful; see the notes after them.", "structure": {"cell": {"a": 6.081, "b": 9.97, "c": 11.435, "alpha": 93.91, "beta": 93.88, "gamma": 93.91}, "sites": [["C", "2i", 0.0003, 0.3663, 0.3024], ["C", "2i", 0.001, 0.6531, 0.095], ["C", "2i", 0.0222, 0.7863, 0.2815], ["C", "2i", 0.0585, 0.8861, 0.8179], ["C", "2i", 0.0874, 0.3122, 0.7986], ["C", "2i", 0.1236, 0.2, 0.1644], ["C", "2i", 0.1565, 0.3284, 0.2242], ["C", "2i", 0.1807, 0.7197, 0.6788], ["C", "2i", 0.2041, 0.7128, 0.0706], ["C", "2i", 0.2104, 0.8461, 0.7394], ["C", "2i", 0.2246, 0.8461, 0.2544], ["C", "2i", 0.2447, 0.9888, 0.4296], ["C", "2i", 0.318, 0.8081, 0.1502], ["C", "2i", 0.3467, 0.4242, 0.205], ["C", "2i", 0.3877, 0.405, 0.6821], ["H", "2i", 0.0198, 0.4657, 0.3484], ["H", "2i", 0.0503, 0.1862, 0.6378], ["H", "2i", 0.0921, 0.419, 0.9679], ["H", "2i", 0.0786, 0.9844, 0.8653], ["H", "2i", 0.0845, 0.0281, 0.4081], ["H", "2i", 0.2246, 0.9068, 0.4879], ["H", "2i", 0.2762, 0.6839, -0.0108], ["H", "2i", 0.2967, 0.6883, 0.6161], ["H", "2i", 0.3515, 0.9145, 0.7258], ["H", "2i", 0.3561, 0.0698, 0.4729], ["H", "2i", 0.3705, 0.4806, 0.3828], ["H", "2i", 0.3649, 0.4378, 0.8533], ["H", "2i", 0.4776, 0.8549, 0.1334], ["O", "2i", 0.3418, 0.9443, 0.3256], ["O", "2i", 0.4256, 0.4325, 0.1096], ["N", "2i", 0.2894, 0.3823, 0.7807], ["N", "2i", 0.4265, 0.5045, 0.304], ["S", "2i", 0.3069, 0.341, 0.5452], ["Cl", "2i", 0.3107, 0.1398, 0.0699]], "relaxed_in": "r²SCAN+rVV10", "starting_structure": "a measured one from the Crystallography Open Database"}, "values": {"host_band_gap_eV": 3.06, "stable_charges": [0], "further_charges_may_be_stable": true, "transition_levels": []}, "ground_state": {"method": "r²SCAN+rVV10", "program": "our DFT code", "energy_above_hull_meV_per_atom": 250, "magnetic_order": "none"}, "notes_on_the_results": {"notes": ["Charges from +2 to −2 were calculated, in a supercell of 136 atoms whose images lie 11.3 Å apart. There, at one mean-value k-point, away from Γ, VASP relaxed 16 defect structures with PBEsol, and then, with r²SCAN+rVV10, the best at each charge that the defect held. A relaxation stops, often at its first step in the second functional, once it is predicted to gain under 4 meV more in the first or 8 meV in the second, and that gain is counted. One that runs out of steps may have up to 50 meV left. The size correction (after Kumagai and Oba) uses a static permittivity of 2.9 to 4.2 by axis. Of two sites it is on the one that is lowest at a charge of 0, by 3.39 eV in PBEsol. Its other charges were started only there, and on another site its levels may differ. Of the 15 sites that C has, only three were calculated.", "The defect seems to be neutral at every Fermi level, with no level found in the gap. No positive state was found to be stable in the gap. No negative state was found to be stable in the gap.", "Counting from the valence-band top, the study from r²SCAN+rVV10's energies, in the same gap, has no level in the gap.", "At a charge of 0, one H atom nearby moves 1.6 Å, into the empty site, and then has 1 H at 0.76 Å, while 2 other H atoms move 1.2 Å, and 4 atoms have between them formed 1 H–H bond of 0.76 Å and 1 H–O bond of 0.97 Å.", "It didn't settle on every site, so a lower one may have been missed.", "The study in r²SCAN has these doubts, which the hybrid hasn't tested. A separate search, for the crystal's doping limits, found this defect lower, with a formation energy at the valence-band top of 6.13 eV at a charge of −2, though perhaps on another site. So a stable charge or a level may be missing or wrong here.", "HSE06 often makes so wide a gap too narrow, by a few tenths of an eV or, in the widest, by over 2 eV, so levels may lie further from one edge or both than is given, and one just inside the true gap may be missed."], "on_the_method": {"known_error": "This sort of defect wasn't checked systematically, but donors' levels deeper than 0.1 eV were 0.3 eV from measured ones on average, and anion vacancies' 0.5 eV."}}, "run_times": {"this_property": ["Our DFT code, r²SCAN single point, 2 runs (68 atoms): 10 s (16 k-points) and 32 s (60 k-points) on 16 vCPUs (Intel Xeon).", "Our DFT code, r²SCAN single point with band energies, 3 runs (68 atoms): from 11 s (32 k-points, bands at 4 k-points) to 22 s (16 k-points, bands at 86 k-points) on 16 vCPUs (AMD EPYC), summing to 47 s.", "Our DFT code, HSE06 single point with band energies (68 atoms, 16 k-points, bands at 1 k-point): 6.8 min on 32 vCPUs (Intel Xeon).", "Our DFT code, r²SCAN DFPT Γ-point phonons, permittivity and Born charges with their ground state (68 atoms, 24 k-points, further k-points of its own for the field's response): 5.5 min on 16 vCPUs (Intel Xeon).", "pydefect, finite-size charge corrections, 15 runs: 2 to 4 s each on 4 vCPUs, summing to 46 s.", "Its runs, timed or not, include those on the perfect crystal, and the semilocal search for the defect's structures."]}}